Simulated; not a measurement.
{"material": "amorphous SiO₂/largely crystalline HfO₂ with an oxide layer of 75% In and 25% Ta", "family": "dipole layers between amorphous silica and largely crystalline hafnia", "design": {"dopant": "Ta", "codopant": "In", "share": 75}, "added_cations_1e14_per_cm2": {"In": 5.44, "Ta": 1.81}, "method": "Learned potentials made this structure. NEP89 quenched the two films, and PET-MAD relaxed them, and then, with every mass set to 25 u, melted the middle of the stack at 5000 K, held it at 3200 K for 4.5 ps, cooled it to 1400 K in 9 ps and then to 100 K, and relaxed it. r²SCAN at 500 eV (PAW, Γ point, dipole correction) then relaxed it for up to 12 steps, towards 0.12 eV/Å. Atoms tagged 0 stayed where the potentials put them, and those tagged 2 moved as one body. The undoped stacks' and crystalline oxides' values were calculated beforehand in the DFT code, with the same PAW files. A threshold shift is the vacuum step of a blank, which is the same stack with a layer of HfO₂, less this stack's.", "check_against_measurements": "This method missed its check: for six elements, differences between mean shifts were 0.32 V off, where 0.25 was allowed and predicting no change gives 0.44. That supports a large change's direction, and not its size. The other quantities are unchecked. No measured shift was compared for In.", "limits": "There is no silicon channel, gate metal or fixed charge, and the layer was put at the interface by hand. The potentials have no explicit long-range electrostatics. PET-MAD's energies favour large dipoles more than r²SCAN's do, so it probably exaggerates differences between layers. The slab's free faces can set its gap. The melt's height is fixed by an assumed volume for each oxide, which the added thickness mostly repeats.", "note": "This is one small glass. Its step scatters from glass to glass by 0.6 to 1.2 V, depending on the layer, so only the mean of many is a prediction. A state's shares are as the DFT code divides it among the atoms, and another division would give other shares.", "zero_of_the_shifts": "The blank only adds HfO₂ to HfO₂, which should shift nothing, yet its vacuum step lies 0.26 ± 0.05 V from that of the stack with no layer, for an unknown cause. So the zero of these shifts is unsure by about that much, and those from the blank were mostly more negative than the measured ones. This layer's mean shift is negative from the blank and positive from the stack with no layer, so the calculation doesn't show which way it moves a threshold.", "threshold_shift_of_all_cells_V": {"mean": -0.159, "standard_error": 0.066, "cells": 127, "mean_from_the_stack_with_no_layer": 0.106}, "r2SCAN": {"vacuum_step_hafnia_less_silica_eV": -0.863, "slab_gap_eV": 2.717, "highest_filled_state_shares": {"O": 0.95, "Si": 0.0, "Hf": 0.05, "In": 0.0, "Ta": 0.0}, "lowest_empty_state_shares": {"O": 0.56, "Si": 0.03, "Hf": 0.03, "In": 0.37, "Ta": 0.01}, "threshold_shift_V": -0.814, "largest_force_left_eV_per_angstrom": 0.118, "dopants": {"In": {"effective_coordination_number": 4.92, "oxygen_bond_angstrom": 2.136, "share_of_its_oxygens_on_Si": 0.39, "share_of_its_oxygens_on_Hf": 0.61}, "Ta": {"effective_coordination_number": 4.0, "oxygen_bond_angstrom": 1.89, "share_of_its_oxygens_on_Si": 0.12, "share_of_its_oxygens_on_Hf": 0.5}}, "Si_O_Si_bridges": 43, "oxygens_on_one_Si": 10, "O_O_bonds": 0}, "structure_from_the_learned_potentials": {"cell_angstrom": [10.5, 10.5, 29.0], "elements": "O O O O Si O O Si Si Si O O Si O O O O Si Si O O O O O Si Si O Si O O O O O Si Si Si O Si Si Si Si O O O O O O Si O O O O O O O O O O Si Si Si O O Si O O Si O O O Si O O O Hf O O Hf O O O Hf O O Hf O Hf Hf O O O O Hf Hf Hf O O O Hf Hf O O O O O O O Hf Hf Hf Hf O O Hf Hf O O O O Hf O O Hf Hf O Hf O Hf O O O Hf O O O O O O Hf O O O O O O O O In O In In Ta O In In O O O O O O In O Ta O O", "tags": "0100101111100111011011101001101010000000011100100110101000010000011011102121121212222122211211122112222222111111122211111211211212121212222212111111111111111111111111", "positions_angstrom": [[6.782, 2.084, 7.408], [9.41, 8.281, 10.638], [2.41, 1.189, 8.206], [6.141, 0.869, 5.169], [1.215, 6.138, 12.097], [6.708, 7.78, 6.437], [4.62, 5.45, 12.73], [10.278, 1.997, 10.878], [10.13, 4.974, 9.692], [6.587, 8.395, 11.623], [4.746, 3.438, 14.714], [4.824, 8.987, 5.29], [7.979, 6.825, 6.855], [5.058, 2.534, 11.942], [4.49, 5.982, 10.091], [0.816, 5.563, 10.641], [10.348, 5.186, 8.091], [2.327, 0.542, 9.679], [8.386, 7.34, 9.746], [9.706, 1.882, 7.811], [1.23, 1.346, 10.587], [6.801, 9.969, 11.799], [8.762, 5.782, 10.082], [5.014, 4.557, 7.606], [4.738, 2.088, 10.408], [10.426, 5.354, 6.475], [1.465, 5.712, 6.023], [1.439, 4.687, 14.878], [2.051, 9.468, 9.317], [2.702, 5.34, 8.301], [10.047, 3.428, 10.168], [10.083, 3.88, 5.919], [9.854, 2.004, 12.455], [9.359, 0.531, 8.645], [7.016, 2.098, 5.796], [4.957, 0.007, 5.897], [5.346, 5.989, 5.347], [6.513, 0.741, 8.266], [1.21, 9.049, 7.929], [5.143, 7.518, 5.957], [9.977, 2.309, 6.265], [6.891, 7.808, 10.123], [9.503, 9.413, 13.219], [1.405, 4.963, 13.25], [9.336, 6.486, 5.98], [7.905, 10.429, 8.284], [3.69, 0.847, 10.458], [2.366, 6.455, 7.174], [0.948, 1.643, 5.93], [5.076, 7.89, 11.921], [6.025, 1.401, 9.677], [7.331, 5.355, 7.044], [0.003, 7.064, 12.678], [8.602, 1.874, 5.456], [4.131, 3.417, 9.672], [1.222, 7.476, 7.719], [6.362, 3.542, 5.396], [3.753, 7.246, 6.82], [2.174, 0.802, 6.61], [4.21, 6.534, 11.624], [5.979, 4.816, 6.325], [10.334, 9.829, 8.204], [5.356, 10.391, 7.495], [4.13, 4.898, 8.922], [1.809, 9.721, 6.582], [2.623, 6.904, 11.874], [5.191, 2.318, 13.532], [3.577, 0.885, 5.789], [9.261, 0.924, 10.207], [6.799, 2.146, 13.83], [9.316, 8.082, 12.26], [8.545, 7.534, 8.175], [7.69, 5.534, 22.005], [5.89, 7.249, 20.005], [2.438, 6.654, 22.301], [2.459, 6.772, 20.139], [0.489, 6.621, 17.996], [9.44, 1.402, 22.303], [4.358, 9.938, 18.911], [7.688, 8.061, 21.813], [0.833, 4.041, 17.828], [4.188, 4.07, 23.401], [4.18, 2.813, 21.818], [5.939, 8.026, 23.764], [2.438, 1.405, 22.303], [7.815, 1.666, 18.083], [5.94, 6.652, 22.296], [4.188, 9.319, 23.399], [2.441, 5.22, 23.831], [2.497, 5.686, 15.602], [9.397, 1.662, 20.215], [0.685, 8.06, 21.815], [7.88, 7.893, 19.686], [2.42, 0.281, 18.679], [4.202, 3.191, 19.586], [5.942, 5.218, 23.825], [0.686, 2.811, 21.82], [7.434, 9.834, 19.182], [3.76, 1.833, 15.914], [5.94, 1.403, 22.301], [9.439, 2.775, 23.773], [2.436, 8.027, 23.771], [5.938, 10.467, 23.828], [2.44, 10.469, 23.829], [4.188, 0.288, 22.009], [7.688, 2.81, 21.817], [5.886, 1.634, 20.023], [2.434, 8.608, 16.302], [7.711, 2.943, 19.73], [0.735, 2.975, 19.596], [5.99, 0.388, 18.321], [0.625, 1.338, 18.333], [8.31, 7.505, 15.593], [0.688, 9.316, 23.4], [7.689, 9.315, 23.398], [9.44, 10.465, 23.829], [1.924, 3.066, 15.015], [2.45, 4.125, 19.811], [6.139, 4.157, 19.558], [9.357, 0.284, 18.615], [2.847, 0.094, 16.43], [7.689, 0.286, 22.011], [3.991, 8.101, 19.694], [9.61, 5.155, 17.551], [9.438, 8.024, 23.767], [0.752, 7.968, 19.604], [6.112, 9.038, 17.191], [7.69, 4.069, 23.398], [2.312, 9.319, 20.112], [9.438, 5.218, 23.827], [1.273, 9.21, 17.897], [0.689, 4.067, 23.404], [7.977, 6.486, 18.196], [5.938, 2.778, 23.769], [7.256, 9.621, 14.693], [0.689, 0.284, 22.01], [0.691, 5.533, 22.011], [2.438, 2.777, 23.775], [9.441, 6.652, 22.298], [4.18, 8.063, 21.815], [9.519, 6.834, 20.265], [4.188, 5.536, 22.01], [4.287, 4.602, 17.893], [0.66, 8.469, 15.329], [5.68, 1.382, 16.512], [7.831, 4.15, 16.834], [9.04, 1.286, 14.984], [7.452, 2.325, 15.94], [9.168, 9.891, 16.848], [6.243, 5.386, 17.771], [4.434, 5.525, 14.718], [6.146, 8.309, 15.572], [3.725, 1.94, 18.049], [2.402, 5.531, 18.129], [10.484, 2.523, 14.368], [4.257, 1.123, 14.107], [9.321, 4.088, 19.296], [2.402, 1.649, 20.206], [10.386, 4.601, 15.389], [7.762, 7.6, 12.532], [4.288, 8.376, 15.171], [7.951, 0.517, 13.118], [3.368, 7.486, 17.769], [9.318, 8.965, 15.273], [9.692, 9.231, 19.746], [5.896, 6.344, 15.875]]}, "structure_after_r2SCAN": {"cell_angstrom": [10.5, 10.5, 29.0], "elements": "O O O O Si O O Si Si Si O O Si O O O O Si Si O O O O O Si Si O Si O O O O O Si Si Si O Si Si Si Si O O O O O O Si O O O O O O O O O O Si Si Si O O Si O O Si O O O Si O O O Hf O O Hf O O O Hf O O Hf O Hf Hf O O O O Hf Hf Hf O O O Hf Hf O O O O O O O Hf Hf Hf Hf O O Hf Hf O O O O Hf O O Hf Hf O Hf O Hf O O O Hf O O O O O O Hf O O O O O O O O In O In In Ta O In In O O O O O O In O Ta O O", "tags": "0100101111100111011011101001101010000000011100100110101000010000011011102121121212222122211211122112222222111111122211111211211212121212222212111111111111111111111111", "positions_angstrom": [[6.782, 2.084, 7.408], [9.495, 8.18, 10.556], [2.41, 1.189, 8.206], [6.141, 0.869, 5.169], [1.321, 6.011, 12.024], [6.708, 7.78, 6.437], [4.714, 5.358, 12.646], [10.313, 1.954, 10.877], [10.168, 4.917, 9.68], [6.658, 8.318, 11.584], [4.946, 3.224, 14.631], [4.824, 8.987, 5.29], [7.979, 6.825, 6.855], [5.183, 2.534, 11.884], [4.53, 5.991, 10.051], [0.909, 5.489, 10.554], [10.348, 5.186, 8.091], [2.359, 0.525, 9.673], [8.42, 7.256, 9.723], [9.706, 1.882, 7.811], [1.258, 1.313, 10.572], [6.921, 9.882, 11.731], [8.794, 5.707, 10.076], [5.014, 4.557, 7.606], [4.764, 2.093, 10.387], [10.426, 5.354, 6.475], [1.465, 5.712, 6.023], [1.646, 4.437, 14.704], [2.076, 9.455, 9.302], [2.702, 5.34, 8.301], [10.068, 3.38, 10.167], [10.083, 3.88, 5.919], [9.919, 1.91, 12.449], [9.359, 0.531, 8.645], [7.016, 2.098, 5.796], [4.957, 0.007, 5.897], [5.346, 5.989, 5.347], [6.513, 0.741, 8.266], [1.21, 9.049, 7.929], [5.143, 7.518, 5.957], [9.977, 2.309, 6.265], [6.926, 7.712, 10.093], [9.715, 9.258, 13.068], [1.57, 4.799, 13.104], [9.336, 6.486, 5.98], [7.905, 10.429, 8.284], [3.717, 0.851, 10.45], [2.366, 6.455, 7.174], [0.948, 1.643, 5.93], [5.154, 7.835, 11.918], [6.044, 1.397, 9.665], [7.331, 5.355, 7.044], [0.047, 6.854, 12.596], [8.602, 1.874, 5.456], [4.129, 3.417, 9.67], [1.222, 7.476, 7.719], [6.362, 3.542, 5.396], [3.753, 7.246, 6.82], [2.174, 0.802, 6.61], [4.283, 6.488, 11.606], [5.979, 4.816, 6.325], [10.334, 9.829, 8.204], [5.356, 10.391, 7.495], [4.13, 4.898, 8.922], [1.809, 9.721, 6.582], [2.692, 6.848, 11.847], [5.405, 2.157, 13.425], [3.577, 0.885, 5.789], [9.28, 0.892, 10.212], [7.018, 1.987, 13.697], [9.422, 7.926, 12.156], [8.545, 7.534, 8.175], [7.957, 5.16, 21.764], [6.159, 6.869, 19.73], [2.706, 6.279, 22.061], [2.73, 6.421, 19.899], [0.758, 6.286, 17.77], [9.708, 1.028, 22.062], [4.621, 9.595, 18.68], [7.955, 7.686, 21.572], [1.081, 3.69, 17.622], [4.456, 3.696, 23.161], [4.447, 2.439, 21.578], [6.206, 7.652, 23.524], [2.705, 1.031, 22.062], [8.073, 1.316, 17.866], [6.208, 6.278, 22.056], [4.455, 8.945, 23.159], [2.708, 4.845, 23.591], [2.686, 5.422, 15.463], [9.657, 1.322, 19.986], [0.953, 7.686, 21.575], [8.169, 7.573, 19.466], [2.685, -0.073, 18.452], [4.451, 2.842, 19.385], [6.209, 4.844, 23.585], [0.954, 2.437, 21.58], [7.703, 9.507, 18.989], [3.98, 1.53, 15.737], [6.207, 1.028, 22.061], [9.707, 2.401, 23.533], [2.703, 7.653, 23.53], [6.206, 10.092, 23.588], [2.707, 10.094, 23.589], [4.455, -0.086, 21.769], [7.955, 2.436, 21.577], [6.14, 1.282, 19.787], [2.688, 8.258, 16.082], [7.971, 2.614, 19.498], [0.996, 2.618, 19.379], [6.259, 0.034, 18.108], [0.886, 0.982, 18.108], [8.58, 7.205, 15.327], [0.956, 8.941, 23.16], [7.957, 8.941, 23.158], [9.707, 10.091, 23.589], [2.135, 2.819, 14.812], [2.702, 3.769, 19.608], [6.385, 3.813, 19.38], [9.618, -0.05, 18.42], [3.135, -0.262, 16.191], [7.957, -0.089, 21.771], [4.262, 7.759, 19.456], [9.854, 4.831, 17.392], [9.705, 7.65, 23.527], [1.02, 7.618, 19.377], [6.384, 8.671, 17.002], [7.958, 3.694, 23.157], [2.583, 8.969, 19.882], [9.705, 4.844, 23.587], [1.556, 8.852, 17.66], [0.957, 3.693, 23.164], [8.267, 6.201, 17.966], [6.205, 2.404, 23.529], [7.513, 9.368, 14.565], [0.957, -0.09, 21.77], [0.958, 5.158, 21.771], [2.705, 2.403, 23.534], [9.708, 6.277, 22.058], [4.448, 7.688, 21.575], [9.794, 6.481, 20.022], [4.455, 5.162, 21.77], [4.544, 4.278, 17.702], [0.931, 8.172, 15.078], [5.904, 1.056, 16.329], [8.067, 3.83, 16.758], [9.248, 0.99, 14.921], [7.639, 2.068, 15.804], [9.449, 9.5, 16.691], [6.477, 5.134, 17.664], [4.656, 5.33, 14.648], [6.46, 7.963, 15.374], [3.936, 1.624, 17.828], [2.657, 5.188, 17.925], [10.668, 2.262, 14.359], [4.524, 0.897, 13.919], [9.593, 3.753, 19.13], [2.671, 1.287, 19.975], [10.59, 4.325, 15.236], [7.856, 7.499, 12.45], [4.585, 7.929, 14.963], [8.161, 0.346, 13.032], [3.646, 7.144, 17.55], [9.59, 8.682, 15.077], [9.968, 8.887, 19.526], [6.249, 6.003, 15.723]]}, "run_times": ["melt and quench of 2 cells with the learned potential PET-MAD, 64 runs (166 atoms): 2,047 to 6,101 s each on 4 vCPUs (AMD EPYC, Intel Xeon).", "r²SCAN relaxation, 128 runs (166 atoms): 127 to 1,337 s each on 16 vCPUs (AMD EPYC, Intel Xeon).", "HSE06 single point, 4 runs (166 atoms): 655 to 1,292 s each on 16 vCPUs (AMD EPYC, Intel Xeon)."]}